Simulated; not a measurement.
{"material": "amorphous SiO₂/largely crystalline HfO₂ with an oxide layer of 50% Ca and 50% V", "family": "dipole layers between amorphous silica and largely crystalline hafnia", "design": {"dopant": "V", "codopant": "Ca", "share": 50}, "added_cations_1e14_per_cm2": {"Ca": 3.63, "V": 3.63}, "method": "Learned potentials made this structure. NEP89 quenched the two films, and PET-MAD relaxed them, and then, with every mass set to 25 u, melted the middle of the stack at 5000 K, held it at 3200 K for 4.5 ps, cooled it to 1400 K in 9 ps and then to 100 K, and relaxed it. r²SCAN at 500 eV (PAW, Γ point, dipole correction) then relaxed it for up to 12 steps, towards 0.12 eV/Å. Atoms tagged 0 stayed where the potentials put them, and those tagged 2 moved as one body. The undoped stacks' and crystalline oxides' values were calculated beforehand in the DFT code, with the same PAW files. A threshold shift is the vacuum step of a blank, which is the same stack with a layer of HfO₂, less this stack's.", "check_against_measurements": "This method missed its check: for six elements, differences between mean shifts were 0.32 V off, where 0.25 was allowed and predicting no change gives 0.44. That supports a large change's direction, and not its size. The other quantities are unchecked. No measured shift was compared for Ca. No measured shift was compared for V.", "limits": "There is no silicon channel, gate metal or fixed charge, and the layer was put at the interface by hand. The potentials have no explicit long-range electrostatics. PET-MAD's energies favour large dipoles more than r²SCAN's do, so it probably exaggerates differences between layers. The slab's free faces can set its gap. The melt's height is fixed by an assumed volume for each oxide, which the added thickness mostly repeats.", "note": "This is one small glass. Its step scatters from glass to glass by 0.6 to 1.2 V, depending on the layer, so only the mean of many is a prediction. A state's shares are as the DFT code divides it among the atoms, and another division would give other shares.", "zero_of_the_shifts": "The blank only adds HfO₂ to HfO₂, which should shift nothing, yet its vacuum step lies 0.26 ± 0.05 V from that of the stack with no layer, for an unknown cause. So the zero of these shifts is unsure by about that much, and those from the blank were mostly more negative than the measured ones.", "threshold_shift_of_all_cells_V": {"mean": -0.454, "standard_error": 0.074, "cells": 126, "mean_from_the_stack_with_no_layer": -0.197}, "r2SCAN": {"vacuum_step_hafnia_less_silica_eV": -2.173, "slab_gap_eV": 1.177, "highest_filled_state_shares": {"O": 0.95, "Si": 0.05, "Hf": 0.0, "V": 0.0, "Ca": 0.0}, "lowest_empty_state_shares": {"O": 0.24, "Si": 0.02, "Hf": 0.0, "V": 0.74, "Ca": 0.0}, "threshold_shift_V": 0.784, "largest_force_left_eV_per_angstrom": 0.101, "dopants": {"Ca": {"effective_coordination_number": 5.96, "oxygen_bond_angstrom": 2.373, "share_of_its_oxygens_on_Si": 0.32, "share_of_its_oxygens_on_Hf": 0.53}, "V": {"effective_coordination_number": 3.84, "oxygen_bond_angstrom": 1.73, "share_of_its_oxygens_on_Si": 0.42, "share_of_its_oxygens_on_Hf": 0.37}}, "Si_O_Si_bridges": 45, "oxygens_on_one_Si": 7, "O_O_bonds": 0}, "structure_from_the_learned_potentials": {"cell_angstrom": [10.5, 10.5, 29.0], "elements": "O O O Si O O Si Si O O O O O O Si O O Si Si O O O Si O O Si Si Si Si O O O Si Si O O O O O O O O O Si O Si O O O O O O Si Si Si O Si O Si O Si O O Si O Si Si O O O O O O O Hf O O O Hf O O O Hf O O O O Hf Hf Hf O Hf Hf Hf O Hf Hf O Hf O Hf Hf O O O Hf Hf O O O O O Hf O O O Hf O O O Hf Hf O Hf O Hf Hf O O O O O O O O O Hf O O O O O O O O O O V O O O V O O O O Ca O Ca Ca V O V O Ca O", "tags": "0010101110110011100001100000111101010111100011001100110001111111000011002121222112111212221121211121112122122111121222122221211111122211222212121111111111111111111111", "positions_angstrom": [[1.993, 1.491, 8.707], [4.124, 2.274, 7.31], [9.208, 0.774, 10.663], [9.264, 4.665, 5.786], [5.226, 8.836, 10.001], [5.684, 2.677, 5.278], [5.323, 10.308, 9.286], [3.838, 3.679, 11.061], [8.614, 8.952, 9.876], [8.797, 4.752, 7.34], [8.187, 10.452, 13.737], [7.749, 4.832, 11.404], [2.145, 7.383, 7.77], [10.11, 0.345, 8.462], [6.405, 5.009, 10.544], [4.026, 7.691, 12.105], [3.435, 3.602, 9.519], [0.971, 0.713, 7.699], [4.201, 2.12, 5.704], [4.209, 0.537, 5.342], [8.827, 8.846, 5.795], [3.312, 2.373, 11.849], [8.473, 0.004, 9.233], [0.707, 1.694, 6.416], [6.186, 9.282, 5.775], [2.077, 8.446, 6.537], [9.853, 7.606, 6.105], [4.667, 9.713, 6.163], [3.057, 0.859, 11.269], [2.402, 0.057, 15.131], [8.21, 2.54, 12.44], [6.693, 4.77, 8.96], [0.854, 7.152, 8.734], [8.68, 3.521, 11.225], [7.365, 2.613, 7.409], [5.426, 3.867, 11.144], [4.688, 10.034, 7.751], [1.448, 0.691, 11.064], [9.56, 6.887, 11.305], [0.73, 8.322, 9.852], [10.302, 1.212, 13.059], [10.065, 7.369, 7.731], [2.804, 2.816, 5.131], [7.881, 3.848, 8.327], [6.78, 0.456, 9.707], [8.764, 1.482, 13.544], [1.689, 9.894, 7.142], [1.978, 3.761, 7.408], [10.18, 4.132, 11.414], [5.859, 6.478, 10.787], [3.549, 8.567, 5.862], [7.71, 10.076, 7.798], [10.462, 0.438, 11.62], [0.159, 5.652, 11.171], [2.926, 2.761, 8.277], [8.186, 3.61, 5.112], [1.425, 3.113, 6.023], [4.124, 0.669, 10.059], [5.489, 7.942, 11.285], [6.449, 8.592, 12.409], [3.45, 8.882, 13.199], [6.238, 1.818, 16.399], [3.365, 10.252, 12.393], [9.842, 8.387, 10.698], [9.304, 6.249, 5.369], [7.235, 2.443, 5.787], [7.643, 9.903, 6.188], [7.726, 0.898, 5.496], [8.588, 3.159, 9.632], [0.827, 5.8, 9.682], [0.268, 4.088, 5.452], [0.856, 7.983, 5.554], [8.371, 4.918, 23.835], [9.506, 8.36, 20.258], [1.827, 3.165, 23.459], [8.896, 2.535, 17.84], [8.368, 1.419, 23.831], [0.355, 10.166, 22.074], [9.742, 8.416, 22.36], [1.721, 1.327, 19.83], [7.31, 4.337, 15.913], [0.353, 3.168, 22.072], [8.375, 6.076, 16.481], [9.496, 10.071, 18.32], [4.226, 4.92, 20.283], [3.078, 10.173, 21.876], [6.937, 1.457, 20.092], [1.827, 10.166, 23.461], [1.828, 6.665, 23.455], [7.078, 6.666, 23.463], [4.165, 3.205, 18.304], [2.74, 3.168, 19.744], [4.493, 8.418, 22.358], [3.018, 10.17, 19.702], [3.122, 8.418, 23.827], [8.013, 10.135, 19.76], [8.003, 6.692, 19.775], [4.201, 8.481, 20.148], [7.074, 3.166, 23.46], [6.908, 4.958, 20.112], [8.06, 3.163, 19.784], [0.326, 5.073, 18.392], [0.678, 1.417, 23.887], [1.564, 10.068, 17.966], [3.122, 4.916, 23.826], [9.741, 1.416, 22.36], [0.167, 1.417, 18.474], [5.93, 8.42, 23.888], [5.603, 3.165, 22.07], [2.116, 8.027, 13.495], [9.494, 1.521, 20.166], [1.787, 4.972, 19.922], [5.558, 1.466, 18.576], [3.08, 6.668, 21.872], [4.203, 10.486, 18.001], [5.606, 6.668, 22.073], [4.489, 1.416, 22.36], [0.68, 4.919, 23.885], [5.699, 0.673, 13.595], [8.329, 10.167, 21.876], [7.076, 10.166, 23.46], [9.739, 4.917, 22.36], [8.372, 8.416, 23.833], [5.403, 4.922, 18.671], [0.68, 8.414, 23.886], [2.902, 6.737, 19.729], [0.255, 8.414, 18.647], [3.21, 5.63, 14.166], [0.158, 1.069, 16.361], [1.137, 3.2, 18.266], [9.477, 4.819, 19.944], [8.328, 6.666, 21.877], [0.356, 6.666, 22.066], [5.929, 4.916, 23.884], [6.989, 8.373, 19.835], [9.335, 6.91, 18.184], [4.492, 4.916, 22.356], [5.927, 1.416, 23.886], [3.074, 3.162, 21.872], [3.12, 1.418, 23.835], [1.419, 6.776, 18.181], [8.325, 3.17, 21.876], [1.709, 8.524, 19.991], [5.608, 10.167, 22.067], [6.488, 9.504, 15.528], [4.25, 1.378, 20.216], [10.263, 9.313, 11.993], [1.198, 10.251, 16.205], [0.992, 5.981, 12.547], [8.542, 2.083, 15.067], [9.985, 4.974, 16.59], [2.759, 6.268, 12.809], [3.219, 5.085, 11.598], [6.676, 3.301, 18.258], [8.585, 7.468, 15.213], [6.869, 6.327, 17.916], [8.538, 9.907, 16.16], [4.536, 8.97, 14.34], [10.35, 7.769, 13.832], [5.508, 8.439, 18.1], [6.436, 9.754, 13.829], [4.207, 6.497, 18.225], [7.642, 2.784, 16.459], [0.231, 8.889, 15.902], [4.534, 0.4, 15.607], [6.846, 10.379, 18.138]]}, "structure_after_r2SCAN": {"cell_angstrom": [10.5, 10.5, 29.0], "elements": "O O O Si O O Si Si O O O O O O Si O O Si Si O O O Si O O Si Si Si Si O O O Si Si O O O O O O O O O Si O Si O O O O O O Si Si Si O Si O Si O Si O O Si O Si Si O O O O O O O Hf O O O Hf O O O Hf O O O O Hf Hf Hf O Hf Hf Hf O Hf Hf O Hf O Hf Hf O O O Hf Hf O O O O O Hf O O O Hf O O O Hf Hf O Hf O Hf Hf O O O O O O O O O Hf O O O O O O O O O O V O O O V O O O O Ca O Ca Ca V O V O Ca O", "tags": "0010101110110011100001100000111101010111100011001100110001111111000011002121222112111212221121211121112122122111121222122221211111122211222212121111111111111111111111", "positions_angstrom": [[1.993, 1.491, 8.707], [4.124, 2.274, 7.31], [9.225, 0.834, 10.636], [9.264, 4.665, 5.786], [5.215, 8.91, 10.026], [5.684, 2.677, 5.278], [5.343, 10.355, 9.265], [3.881, 3.679, 11.071], [8.63, 8.996, 9.913], [8.797, 4.752, 7.34], [8.228, 10.66, 13.588], [7.777, 4.98, 11.314], [2.145, 7.383, 7.77], [10.11, 0.345, 8.462], [6.408, 5.067, 10.481], [4.151, 7.667, 12.169], [3.416, 3.592, 9.546], [0.971, 0.713, 7.699], [4.201, 2.12, 5.704], [4.209, 0.537, 5.342], [8.827, 8.846, 5.795], [3.409, 2.365, 11.887], [8.484, 0.025, 9.222], [0.707, 1.694, 6.416], [6.186, 9.282, 5.775], [2.077, 8.446, 6.537], [9.853, 7.606, 6.105], [4.667, 9.713, 6.163], [3.105, 0.881, 11.232], [2.6, 0.489, 14.794], [8.192, 2.688, 12.339], [6.667, 4.754, 8.914], [0.854, 7.152, 8.734], [8.719, 3.68, 11.177], [7.365, 2.613, 7.409], [5.464, 3.924, 11.13], [4.688, 10.034, 7.751], [1.494, 0.798, 11.043], [9.622, 6.985, 11.365], [0.743, 8.352, 9.828], [10.355, 1.385, 12.973], [10.065, 7.369, 7.731], [2.804, 2.816, 5.131], [7.881, 3.848, 8.327], [6.803, 0.499, 9.687], [8.811, 1.669, 13.412], [1.689, 9.894, 7.142], [1.978, 3.761, 7.408], [10.207, 4.252, 11.485], [5.867, 6.542, 10.672], [3.549, 8.567, 5.862], [7.71, 10.076, 7.798], [10.503, 0.544, 11.565], [0.213, 5.758, 11.225], [2.926, 2.761, 8.277], [8.186, 3.61, 5.112], [1.425, 3.113, 6.023], [4.16, 0.751, 10.012], [5.546, 7.98, 11.262], [6.531, 8.633, 12.37], [3.593, 8.91, 13.196], [6.261, 2.587, 16.046], [3.376, 10.17, 12.256], [9.886, 8.464, 10.713], [9.304, 6.249, 5.369], [7.235, 2.443, 5.787], [7.643, 9.903, 6.188], [7.726, 0.898, 5.496], [8.664, 3.243, 9.616], [0.854, 5.837, 9.721], [0.268, 4.088, 5.452], [0.856, 7.983, 5.554], [8.635, 5.696, 23.45], [9.752, 9.112, 19.864], [2.091, 3.943, 23.074], [9.148, 3.312, 17.456], [8.633, 2.196, 23.446], [0.619, 10.944, 21.689], [10.006, 9.193, 21.976], [1.966, 2.092, 19.447], [7.699, 4.869, 15.424], [0.617, 3.945, 21.687], [8.557, 6.681, 16.137], [9.745, 10.868, 17.976], [4.462, 5.692, 19.911], [3.342, 10.951, 21.491], [7.172, 2.24, 19.723], [2.091, 10.944, 23.077], [2.092, 7.442, 23.07], [7.342, 7.444, 23.078], [4.397, 3.966, 17.948], [2.97, 3.938, 19.374], [4.758, 9.196, 21.973], [3.256, 10.921, 19.333], [3.386, 9.196, 23.443], [8.26, 10.918, 19.388], [8.242, 7.445, 19.398], [4.451, 9.246, 19.775], [7.338, 3.943, 23.075], [7.14, 5.701, 19.738], [8.309, 3.924, 19.404], [0.591, 5.843, 17.978], [0.943, 2.195, 23.503], [1.82, 10.831, 17.595], [3.386, 5.693, 23.441], [10.005, 2.194, 21.975], [0.426, 2.19, 18.082], [6.194, 9.198, 23.503], [5.867, 3.943, 21.685], [2.325, 8.044, 13.655], [9.752, 2.308, 19.788], [2.02, 5.75, 19.539], [5.766, 2.22, 18.206], [3.344, 7.446, 21.487], [4.44, 11.225, 17.642], [5.87, 7.446, 21.688], [4.753, 2.193, 21.975], [0.944, 5.697, 23.5], [5.766, 0.762, 13.206], [8.593, 10.944, 21.492], [7.341, 10.944, 23.075], [10.003, 5.694, 21.976], [8.636, 9.194, 23.448], [5.624, 5.666, 18.3], [0.945, 9.191, 23.501], [3.142, 7.514, 19.348], [0.48, 9.164, 18.221], [3.25, 5.58, 14.245], [0.506, 1.844, 15.972], [1.39, 3.974, 17.88], [9.719, 5.589, 19.53], [8.592, 7.444, 21.492], [0.62, 7.443, 21.681], [6.193, 5.694, 23.5], [7.245, 9.141, 19.392], [9.548, 7.64, 17.795], [4.756, 5.694, 21.971], [6.192, 2.193, 23.501], [3.339, 3.94, 21.488], [3.384, 2.196, 23.451], [1.671, 7.54, 17.802], [8.589, 3.948, 21.491], [1.947, 9.294, 19.586], [5.872, 10.945, 21.682], [6.532, 10.009, 15.439], [4.485, 2.148, 19.847], [10.361, 9.422, 11.973], [1.373, 10.911, 15.87], [1.089, 6.117, 12.566], [8.634, 2.298, 14.93], [10.344, 5.864, 16.109], [2.859, 6.261, 12.892], [3.268, 5.075, 11.669], [6.929, 4.046, 17.845], [8.622, 8.09, 14.916], [7.087, 7.022, 17.54], [8.618, 10.444, 15.931], [4.695, 9.175, 14.294], [10.598, 8.008, 13.858], [5.744, 9.174, 17.648], [6.502, 9.911, 13.689], [4.446, 7.246, 17.854], [7.799, 3.367, 16.137], [0.35, 9.511, 15.813], [4.717, 1.0, 15.253], [7.125, 11.199, 17.755]]}, "run_times": ["melt and quench of 2 cells with the learned potential PET-MAD, 64 runs (166 atoms): 2,355 to 5,177 s each on 4 vCPUs (AMD EPYC, Intel Xeon).", "r²SCAN relaxation, 128 runs (166 atoms): 123 to 894 s each on 16 vCPUs (AMD EPYC, Intel Xeon).", "HSE06 single point, 4 runs (166 atoms): 862 to 1,132 s each on 16 vCPUs (Intel Xeon)."]}